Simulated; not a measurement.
{"formula": "Cs3SrCd2Cl9", "space_group": "P-3m1", "property": "effective masses", "method": {"name": "r²SCAN+rVV10 without spin–orbit coupling or phonons, as the bare bands' conductivity masses, averaged over each edge's carriers at 300 K", "program": "The DFT code and BoltzTraP2 26.3.1", "known_error": "In our tests against HSE06 with spin–orbit coupling, r²SCAN's mean masses were 8% off for the electrons of 12 semiconductors and 13% off for the holes of nine, which were mostly too light."}, "notes": ["A carrier's mass is the harmonic mean over directions.", "The distance to the next band is the least at one k-point, among the states within 0.1 eV of the edge.", "The remaining notes are on the crystal's structure and ground state.", "The gap of a halide in r²SCAN+rVV10 is typically 25 to 35% too narrow, by our tests."], "values": {"electron_mass_mₑ": 0.4, "electron_masses_by_direction_mₑ": {"in the ab plane": 0.35, "along c": 0.54}, "electron_density_of_states_mass_mₑ": 0.39, "effective_density_of_conduction_states_at_300_K_per_cm3": 6.2e+18, "conduction_bottom_at": "Γ", "distance_to_the_next_conduction_band_eV": 2.41, "hole_mass_mₑ": 1.4, "hole_masses_by_direction_mₑ": {"in the ab plane": 1.3, "along c": 1.9}, "hole_density_of_states_mass_mₑ": 6.7, "effective_density_of_valence_states_at_300_K_per_cm3": 4.4e+20, "valence_top_at": "L", "distance_to_the_next_valence_band_eV": 0.0}, "structure": {"cell": {"a": 7.548, "c": 9.287}, "sites": [["Cs", "1a", 0, 0, 0], ["Cs", "2d", "1/3", "2/3", 0.3265], ["Sr", "1b", 0, 0, 0.5], ["Cd", "2d", "1/3", "2/3", 0.8428], ["Cl", "3e", 0.5, 0, 0], ["Cl", "6i", 0.1731, 0.8269, 0.6779]], "relaxed_in": "r²SCAN+rVV10", "starting_structure": "a calculated one from the Alexandria database"}, "ground_state": {"method": "r²SCAN+rVV10", "program": "dft", "energy_above_hull_meV_per_atom": 13, "magnetic_order": "none"}, "run_times": {"this_property": ["r²SCAN+rVV10 single point with band energies, 6 runs (15 atoms, 18 k-points): from 12 s (bands at 24 k-points) to 45 s (bands at 320 k-points) on 16 vCPUs, summing to 2.1 min.", "r²SCAN+rVV10 single point with band energies (15 atoms, 18 k-points, bands at 1 k-point): 29 s on 4 vCPUs (Intel Xeon).", "BoltzTraP2, band interpolation and Boltzmann transport (15 atoms, 12 bands, 470 irreducible k-points): 15 s on 4 vCPUs (AMD EPYC).", "Together these used 37 vCPU-minutes."]}}